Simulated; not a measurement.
{"formula": "HgC4N3H5Cl2", "space_group": "P2_1/m", "property": "relaxed structure and formation energy", "method": {"name": "r²SCAN+rVV10", "program": "dft", "known_error": "On molecular and organic crystals with hydrogen in our tests, none with a Hubbard U, it put 14 formation energies 0.1 eV per atom below their measured enthalpies, and made volumes 5% too small, on average. Its competing phases and elements may have used any of our builds. Put on one zero, their energies agreed within 0.13 meV per atom in nine of ten, but about one magnetic run in fifty ended in another state."}, "notes": ["The values with spin–orbit coupling rest on a further run, with no atom moved. All the others leave it out.", "The hull is built from a list of measured and predicted phases of these elements, in the same method. Most of those were relaxed by a learned potential and then loosely by DFT, which in a few left the potential's cell as it was.", "The formation energy leaves out zero-point energy, which matters with so much hydrogen, and in our tests those of compounds rich in N–H bonds lay 0.06 to 0.19 eV per atom below their measured enthalpies.", "An organic compound can lie far above the hull and still keep, since its bonds change only over high barriers.", "A label such as C1 counts that element's sites, in the structure's order.", "Our list of phases has no other structure of this formula, so none was compared.", "The gap in r²SCAN+rVV10 is typically 20 to 30% too narrow, by our tests."], "values": {"formation_energy_eV_per_atom": -0.248, "energy_above_hull_meV_per_atom": 184, "cohesive_energy_eV_per_atom": 4.27, "band_gap_eV": 2.86, "gap_is_direct": true, "least_direct_gap_eV": 2.86, "density_g_per_cm3": 3.37, "volume_Å3_per_atom": 12.06, "magnetic_order": "none", "formation_energy_with_spin_orbit_eV_per_atom": -0.246, "band_gap_with_spin_orbit_eV": 2.83, "least_direct_gap_with_spin_orbit_eV": 2.83, "dimensions_of_bonding": 1, "is_polar": false, "nearest_neighbours_Å": {"N–H": 1.01, "C–H": 1.08, "C–N": 1.33, "H–Cl": 2.24, "Hg–Cl": 2.5}, "neighbours": {"Hg": "4 Cl (2 at 2.50 and 2 at 2.90 Å) and 2 N at 2.54 Å", "C1": "3 N (1 at 1.33 and 2 at 1.35 Å)", "C2": "1 H at 1.08 Å and 2 C at 1.39 Å (C–C–C 116°)", "C3": "1 H at 1.08 Å, 1 N at 1.33 Å and 1 C at 1.39 Å (N–C–C 122°)", "N1": "2 H at 1.01 Å (118° apart) and 1 C at 1.33 Å", "N2": "2 C at 1.33 and 1.35 Å (118° apart) and 1 Hg at 2.54 Å", "H1 and H2": "1 C at 1.08 Å", "H3": "1 N at 1.01 Å, facing 1 Cl at 2.24 Å (N–H···Cl 173°)", "Cl": "1 H at 2.24 Å (bonded to another atom) and 2 Hg at 2.50 and 2.90 Å (Hg–Cl–Hg 88°)"}, "shortest_distances_of_other_pairs_Å": {"Hg–Hg": 3.76}, "lowest_mixture_of_other_formulas": [{"formula": "NH4Cl", "space_group": "P-43m", "share_of_atoms": 0.5, "formation_energy_eV_per_atom": -0.706, "structure_is_from": "the Materials Project"}, {"formula": "C", "share_of_atoms": 0.267}, {"formula": "N2", "space_group": "P4_2/mnm", "share_of_atoms": 0.117, "formation_energy_eV_per_atom": -0.047, "structure_is_from": "the Materials Project"}, {"formula": "HgCl", "space_group": "I4/mmm", "share_of_atoms": 0.1, "formation_energy_eV_per_atom": -0.738, "structure_is_from": "the Materials Project"}, {"formula": "Hg", "share_of_atoms": 0.017}], "energy_above_that_mixture_meV_per_atom": 184}, "measured": ["Measured at 294 K: a = 3.832 Å, b = 14.137 Å, c = 7.077 Å and β = 96.81° (Eshtiagh-Hosseini et al., Acta Crystallographica E, 2012; COD 2234188). The relaxed volume is 5.0% smaller. In the measured cell, the relaxed fractional coordinates put every atom but H within 0.14 Å of its measured place, and every H within 0.24 Å. A measured place of H is often rough, above all where it was found with X-rays, which hardly see H and put it too near the atom that it is bonded to.", "Measured: volume 12.69 Å³/atom (294 K, diffraction)."], "structure": {"cell": {"a": 3.756, "b": 13.801, "c": 7.025, "beta": 96.64}, "sites": [["Hg", "2a", 0, 0, 0], ["C", "2e", 0.0674, 0.25, 0.083], ["C", "2e", 0.8635, 0.25, 0.4391], ["C", "4f", 0.0861, 0.6646, 0.6581], ["N", "2e", 0.1791, 0.25, 0.9094], ["N", "4f", 0.012, 0.1636, 0.1656], ["H", "2e", 0.7842, 0.25, 0.582], ["H", "4f", 0.128, 0.5946, 0.5943], ["H", "4f", 0.2663, 0.1872, 0.8559], ["Cl", "4f", 0.4781, 0.555, 0.2532]], "relaxed_in": "r²SCAN+rVV10", "before_relaxation": {"source": "a measured one from the Crystallography Open Database", "space_group": "P2_1/m", "cell": {"a": 3.832, "b": 14.137, "c": 7.077, "beta": 96.81}, "sites": [["Hg", "2a", 0, 0, 0], ["C", "2e", 0.0775, 0.25, 0.0879], ["C", "2e", 0.8645, 0.25, 0.4342], ["C", "4f", 0.0821, 0.6677, 0.6587], ["N", "2e", 0.1926, 0.25, 0.9162], ["N", "4f", 0.0202, 0.1654, 0.1677], ["H", "2e", 0.7946, 0.25, 0.5556], ["H", "4f", 0.1185, 0.6107, 0.5984], ["H", "4f", 0.2972, 0.1915, 0.8824], ["Cl", "4f", 0.4453, 0.5533, 0.2436]]}}, "notes_on_the_results": {"notes": ["DFT reaches this structure both by itself and after a learned potential has taken the relaxation's first steps. No distortion of lower symmetry was looked for, except any that an order of spins or orbitals brings, so the crystal may be unstable against one.", "Through its 2 N and 4 Cl, Hg shares edges with 2 Hg. That count leaves out C.", "The strongest bonds, judged by their lengths, form chains, and the shortest contact between those is H–Cl at 2.24 Å. Between atoms other than H it is Hg–Cl at 2.90 Å.", "The formation energy is relative to solid Hg, graphite, N₂ molecules, H₂ molecules and Cl₂ molecules.", "No moments survive from a start with parallel spins.", "The band gap is direct, at Γ."]}, "run_times": {"relaxation_and_ground_state": ["The learned potential PET-MAD, first guess at the structure, which DFT may not use (30 atoms): 23 s on 4 vCPUs (AMD EPYC).", "r²SCAN+rVV10 single point, 2 runs (30 atoms, 24 k-points, spin-polarised): 9 to 11 s each on 16 vCPUs (AMD EPYC).", "r²SCAN+rVV10 single point (30 atoms, 16 k-points): 13 s on 4 vCPUs (AMD EPYC).", "r²SCAN+rVV10 relaxation, 4 runs (30 atoms): from 8 s (36 k-points, 2 steps) to 23 s (24 k-points, 13 steps) on 16 vCPUs (AMD EPYC), summing to 63 s.", "r²SCAN+rVV10 single point with band energies, 2 runs (30 atoms, 36 k-points): 7 s (bands at 5 k-points) and 14 s (bands at 73 k-points) on 16 vCPUs (AMD EPYC).", "r²SCAN+rVV10+SOC single point with band energies (30 atoms, 16 k-points, bands at 11 k-points): 14 s on 16 vCPUs (AMD EPYC).", "Together these used 34 vCPU-minutes."]}}